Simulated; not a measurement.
{"material": "amorphous SiO₂/largely crystalline HfO₂ with an oxide layer of 50% Ge and 50% Lu", "family": "dipole layers between amorphous silica and largely crystalline hafnia", "design": {"dopant": "Ge", "codopant": "Lu", "share": 50}, "added_cations_1e14_per_cm2": {"Ge": 3.63, "Lu": 3.63}, "method": "Learned potentials made this structure. NEP89 quenched the two films, and PET-MAD relaxed them, and then, with every mass set to 25 u, melted the middle of the stack at 5000 K, held it at 3200 K for 4.5 ps, cooled it to 1400 K in 9 ps and then to 100 K, and relaxed it. r²SCAN at 500 eV (PAW, Γ point, dipole correction) then relaxed it for up to 12 steps, towards 0.12 eV/Å. Atoms tagged 0 stayed where the potentials put them, and those tagged 2 moved as one body. The undoped stacks' and crystalline oxides' values were calculated beforehand in the DFT code, with the same PAW files. A threshold shift is the vacuum step of a blank, which is the same stack with a layer of HfO₂, less this stack's.", "check_against_measurements": "This method missed its check: for six elements, differences between mean shifts were 0.32 V off, where 0.25 was allowed and predicting no change gives 0.44. That supports a large change's direction, and not its size. The other quantities are unchecked. No measured shift was compared for Ge. No measured shift was compared for Lu.", "limits": "There is no silicon channel, gate metal or fixed charge, and the layer was put at the interface by hand. The potentials have no explicit long-range electrostatics. PET-MAD's energies favour large dipoles more than r²SCAN's do, so it probably exaggerates differences between layers. The slab's free faces can set its gap. The melt's height is fixed by an assumed volume for each oxide, which the added thickness mostly repeats.", "note": "This is one small glass. Its step scatters from glass to glass by 0.6 to 1.2 V, depending on the layer, so only the mean of many is a prediction. A state's shares are as the DFT code divides it among the atoms, and another division would give other shares.", "zero_of_the_shifts": "The blank only adds HfO₂ to HfO₂, which should shift nothing, yet its vacuum step lies 0.26 ± 0.05 V from that of the stack with no layer, for an unknown cause. So the zero of these shifts is unsure by about that much, and those from the blank were mostly more negative than the measured ones. This layer's mean shift is negative from the blank and positive from the stack with no layer, so the calculation doesn't show which way it moves a threshold.", "threshold_shift_of_all_cells_V": {"mean": -0.124, "standard_error": 0.075, "cells": 124, "mean_from_the_stack_with_no_layer": 0.142}, "r2SCAN": {"vacuum_step_hafnia_less_silica_eV": -2.689, "slab_gap_eV": 2.887, "highest_filled_state_shares": {"Si": 0.03, "O": 0.9, "Hf": 0.0, "Ge": 0.0, "Lu": 0.07}, "lowest_empty_state_shares": {"Si": 0.0, "O": 0.45, "Hf": 0.54, "Ge": 0.01, "Lu": 0.0}, "threshold_shift_V": 1.422, "largest_force_left_eV_per_angstrom": 0.087, "dopants": {"Ge": {"effective_coordination_number": 3.96, "oxygen_bond_angstrom": 1.756, "share_of_its_oxygens_on_Si": 0.31, "share_of_its_oxygens_on_Hf": 0.5}, "Lu": {"effective_coordination_number": 4.88, "oxygen_bond_angstrom": 2.183, "share_of_its_oxygens_on_Si": 0.56, "share_of_its_oxygens_on_Hf": 0.44}}, "Si_O_Si_bridges": 40, "oxygens_on_one_Si": 16, "O_O_bonds": 0}, "structure_from_the_learned_potentials": {"cell_angstrom": [10.5, 10.5, 29.0], "elements": "Si O Si O O O O O O Si O O Si O O O Si O O O Si O O O Si O O O O O Si O Si Si Si Si Si Si O O O O O Si Si O O O Si O O Si O Si Si O O Si O Si O O O O Si O O O O O Si O O O O Hf O O O O Hf O O Hf O Hf Hf O O O O O Hf O Hf O Hf O Hf Hf Hf O Hf O Hf O Hf O Hf O O Hf O O Hf O Hf O O O O O O Hf Hf Hf Hf O O O O Hf O O O O O O O O O Hf O O O O O Ge O Ge O Lu O Ge O O O O Lu Lu O O O Ge Lu O", "tags": "1101011001111011100000001111101011110001110010010010100110011011100100011222211212221212111121121112121222112221121122111211122112222222111122121111111111111111111111", "positions_angstrom": [[8.483, 5.391, 11.037], [8.164, 0.508, 12.366], [9.562, 9.841, 6.402], [10.435, 9.201, 11.731], [8.583, 8.67, 5.794], [9.665, 4.318, 10.788], [4.029, 9.762, 16.283], [3.155, 3.699, 7.958], [9.185, 4.072, 5.698], [5.795, 5.849, 12.457], [3.588, 0.614, 9.506], [3.972, 1.974, 11.792], [8.134, 7.708, 9.433], [2.905, 9.26, 7.69], [3.445, 8.428, 10.108], [5.396, 2.778, 9.806], [2.845, 9.688, 9.251], [1.441, 1.63, 7.393], [7.373, 2.01, 5.877], [2.531, 6.176, 7.407], [7.741, 3.559, 6.329], [5.068, 5.57, 7.687], [2.299, 7.861, 5.467], [6.284, 1.317, 8.149], [4.716, 1.384, 10.433], [1.245, 3.027, 9.711], [9.702, 8.21, 9.329], [4.625, 4.032, 16.675], [9.342, 0.212, 9.948], [8.574, 0.166, 7.419], [1.931, 7.202, 13.383], [7.752, 3.458, 7.984], [3.498, 6.954, 10.776], [6.847, 2.548, 9.058], [5.835, 3.36, 17.51], [8.776, 1.208, 11.081], [7.122, 0.737, 6.892], [2.515, 6.272, 5.79], [0.587, 4.054, 7.413], [2.308, 6.764, 11.888], [5.739, 0.277, 10.914], [3.344, 5.702, 9.763], [2.121, 0.061, 5.489], [1.067, 1.28, 5.824], [10.141, 9.066, 13.291], [4.037, 5.784, 5.313], [10.129, 0.573, 5.49], [1.299, 9.85, 9.657], [3.575, 5.255, 8.242], [0.416, 9.106, 6.914], [7.018, 4.996, 11.713], [7.108, 8.424, 6.493], [9.153, 6.387, 12.14], [5.492, 5.781, 6.127], [1.964, 9.177, 6.364], [7.449, 8.349, 10.701], [4.837, 5.003, 13.396], [1.657, 3.068, 8.129], [7.347, 8.009, 8.053], [0.425, 3.342, 11.083], [8.206, 6.083, 9.609], [6.373, 9.893, 6.334], [4.959, 6.79, 11.421], [1.302, 3.589, 12.405], [10.326, 9.458, 10.136], [0.985, 2.749, 5.115], [1.237, 5.369, 5.242], [7.882, 2.275, 10.263], [6.233, 7.219, 5.861], [6.572, 4.59, 5.801], [0.334, 4.105, 5.812], [2.844, 8.405, 13.895], [0.175, 7.445, 19.731], [2.498, 8.275, 22.064], [0.735, 3.342, 23.88], [4.246, 7.162, 22.351], [5.992, 5.755, 21.865], [0.618, 2.106, 20.302], [1.524, 8.111, 16.301], [7.751, 0.535, 23.816], [6.008, 0.794, 19.662], [4.242, 3.346, 23.878], [0.741, 0.533, 23.822], [4.24, 1.911, 22.353], [0.279, 10.266, 14.156], [0.746, 7.159, 22.358], [9.349, 2.771, 19.624], [7.738, 3.345, 23.875], [7.608, 1.999, 20.237], [0.395, 7.656, 13.694], [1.179, 0.267, 16.714], [2.271, 2.346, 18.289], [9.489, 4.494, 23.453], [7.959, 10.262, 19.265], [6.66, 5.818, 19.665], [2.485, 0.498, 21.868], [9.361, 9.135, 20.114], [7.996, 7.325, 20.216], [0.895, 2.258, 16.902], [2.488, 4.494, 23.453], [1.217, 8.709, 18.313], [5.99, 3.026, 22.058], [8.884, 4.511, 16.24], [4.239, 5.786, 23.819], [0.736, 1.908, 22.351], [4.253, 8.594, 23.879], [4.284, 8.519, 17.948], [8.461, 5.706, 14.779], [5.992, 4.496, 23.447], [7.746, 8.594, 23.877], [5.997, 8.278, 22.056], [2.232, 9.822, 15.174], [9.528, 1.501, 17.935], [9.49, 5.754, 21.872], [3.92, 5.586, 18.003], [2.308, 5.104, 16.852], [9.5, 9.747, 23.449], [9.5, 8.276, 22.064], [4.946, 6.815, 19.468], [8.4, 4.558, 19.956], [6.567, 7.092, 13.27], [0.751, 8.591, 23.885], [4.754, 2.243, 14.656], [2.302, 0.992, 19.703], [9.534, 5.914, 18.906], [7.742, 1.91, 22.347], [5.999, 9.744, 23.448], [2.86, 9.814, 18.729], [5.59, 9.572, 18.894], [5.994, 0.502, 21.865], [7.738, 5.787, 23.825], [7.746, 7.162, 22.352], [4.243, 0.535, 23.821], [2.488, 3.022, 22.068], [9.495, 0.501, 21.861], [2.483, 5.75, 21.869], [1.956, 2.752, 15.312], [10.095, 4.009, 18.136], [0.616, 10.02, 19.835], [7.842, 6.006, 17.938], [0.74, 5.783, 23.83], [2.498, 9.744, 23.453], [5.33, 10.388, 13.74], [9.489, 3.029, 22.059], [10.14, 1.97, 11.652], [5.694, 1.759, 17.818], [7.266, 3.523, 16.815], [8.284, 6.895, 13.552], [4.21, 1.535, 20.238], [4.242, 1.205, 13.315], [8.595, 8.643, 13.704], [6.702, 9.501, 12.212], [2.593, 0.742, 13.766], [8.689, 10.469, 17.605], [1.983, 5.928, 14.472], [9.636, 8.99, 17.934], [4.686, 6.863, 16.837], [9.918, 3.045, 15.437], [5.666, 0.562, 15.798], [0.679, 2.035, 13.714], [2.625, 7.245, 18.491], [5.562, 4.276, 18.868], [7.597, 10.445, 16.317], [1.356, 6.356, 16.112], [3.57, 4.126, 14.822], [10.262, 6.134, 16.823]]}, "structure_after_r2SCAN": {"cell_angstrom": [10.5, 10.5, 29.0], "elements": "Si O Si O O O O O O Si O O Si O O O Si O O O Si O O O Si O O O O O Si O Si Si Si Si Si Si O O O O O Si Si O O O Si O O Si O Si Si O O Si O Si O O O O Si O O O O O Si O O O O Hf O O O O Hf O O Hf O Hf Hf O O O O O Hf O Hf O Hf O Hf Hf Hf O Hf O Hf O Hf O Hf O O Hf O O Hf O Hf O O O O O O Hf Hf Hf Hf O O O O Hf O O O O O O O O O Hf O O O O O Ge O Ge O Lu O Ge O O O O Lu Lu O O O Ge Lu O", "tags": "1101011001111011100000001111101011110001110010010010100110011011100100011222211212221212111121121112121222112221121122111211122112222222111122121111111111111111111111", "positions_angstrom": [[8.591, 5.493, 11.057], [8.241, 0.563, 12.361], [9.562, 9.841, 6.402], [10.492, 9.286, 11.766], [8.583, 8.67, 5.794], [9.741, 4.402, 10.782], [4.33, 9.961, 16.322], [3.155, 3.699, 7.958], [9.185, 4.072, 5.698], [5.951, 5.966, 12.472], [3.627, 0.645, 9.528], [4.066, 2.098, 11.808], [8.172, 7.786, 9.424], [2.905, 9.26, 7.69], [3.595, 8.456, 10.063], [5.435, 2.808, 9.796], [2.918, 9.7, 9.244], [1.441, 1.63, 7.393], [7.373, 2.01, 5.877], [2.531, 6.176, 7.407], [7.741, 3.559, 6.329], [5.068, 5.57, 7.687], [2.299, 7.861, 5.467], [6.284, 1.317, 8.149], [4.747, 1.436, 10.442], [1.267, 3.03, 9.712], [9.738, 8.294, 9.339], [4.973, 4.311, 16.769], [9.48, 0.316, 9.955], [8.574, 0.166, 7.419], [2.156, 7.31, 13.376], [7.752, 3.458, 7.984], [3.639, 6.99, 10.74], [6.876, 2.544, 9.053], [6.185, 3.661, 17.609], [8.862, 1.278, 11.09], [7.122, 0.737, 6.892], [2.515, 6.272, 5.79], [0.587, 4.054, 7.413], [2.477, 6.857, 11.885], [5.746, 0.332, 10.983], [3.407, 5.724, 9.768], [2.121, 0.061, 5.489], [1.067, 1.28, 5.824], [10.336, 9.167, 13.343], [4.037, 5.784, 5.313], [10.129, 0.573, 5.49], [1.393, 9.826, 9.715], [3.575, 5.255, 8.242], [0.416, 9.106, 6.914], [7.162, 5.076, 11.782], [7.108, 8.424, 6.493], [9.287, 6.51, 12.131], [5.492, 5.781, 6.127], [1.964, 9.177, 6.364], [7.508, 8.476, 10.678], [5.008, 5.164, 13.456], [1.657, 3.068, 8.129], [7.347, 8.009, 8.053], [0.478, 3.409, 11.077], [8.256, 6.17, 9.642], [6.373, 9.893, 6.334], [5.1, 6.826, 11.391], [1.388, 3.698, 12.367], [10.395, 9.513, 10.163], [0.985, 2.749, 5.115], [1.237, 5.369, 5.242], [7.918, 2.296, 10.263], [6.233, 7.219, 5.861], [6.572, 4.59, 5.801], [0.334, 4.105, 5.812], [3.099, 8.51, 13.881], [0.546, 7.758, 19.661], [2.932, 8.638, 22.139], [1.169, 3.704, 23.954], [4.68, 7.524, 22.425], [6.426, 6.117, 21.94], [1.048, 2.459, 20.373], [1.785, 8.308, 16.303], [8.185, 0.897, 23.891], [6.414, 1.129, 19.741], [4.676, 3.708, 23.952], [1.175, 0.895, 23.896], [4.674, 2.273, 22.427], [0.533, 10.369, 14.173], [1.18, 7.521, 22.432], [9.767, 3.09, 19.674], [8.172, 3.707, 23.95], [8.023, 2.343, 20.302], [0.633, 7.772, 13.708], [1.54, 0.384, 16.774], [2.617, 2.556, 18.275], [9.923, 4.857, 23.527], [8.34, 10.575, 19.357], [7.046, 6.16, 19.74], [2.919, 0.861, 21.942], [9.765, 9.415, 20.135], [8.387, 7.666, 20.31], [1.224, 2.397, 16.926], [2.922, 4.856, 23.527], [1.604, 9.099, 18.272], [6.424, 3.388, 22.132], [9.237, 4.663, 16.221], [4.673, 6.148, 23.893], [1.17, 2.27, 22.425], [4.687, 8.956, 23.954], [4.694, 8.832, 18.026], [8.666, 5.81, 14.779], [6.426, 4.858, 23.521], [8.18, 8.957, 23.952], [6.431, 8.641, 22.13], [2.544, 9.941, 15.145], [9.887, 1.757, 17.996], [9.924, 6.117, 21.946], [4.295, 5.916, 18.075], [2.694, 5.422, 16.91], [9.934, 10.109, 23.523], [9.934, 8.638, 22.138], [5.296, 7.125, 19.609], [8.84, 4.903, 20.0], [6.731, 7.224, 13.266], [1.185, 8.954, 23.959], [4.995, 2.46, 14.669], [2.716, 1.304, 19.769], [9.896, 6.22, 18.855], [8.176, 2.273, 22.421], [6.433, 10.106, 23.522], [3.268, 10.142, 18.803], [5.973, 9.911, 18.987], [6.428, 0.864, 21.94], [8.172, 6.149, 23.899], [8.18, 7.524, 22.426], [4.677, 0.897, 23.895], [2.922, 3.385, 22.142], [9.929, 0.864, 21.935], [2.917, 6.112, 21.944], [2.213, 2.947, 15.334], [10.446, 4.256, 18.126], [1.004, 10.349, 19.861], [8.163, 6.378, 18.019], [1.174, 6.146, 23.904], [2.932, 10.106, 23.527], [5.533, 10.591, 13.82], [9.923, 3.391, 22.134], [10.189, 2.071, 11.708], [6.03, 2.061, 17.903], [7.618, 3.794, 16.921], [8.453, 7.009, 13.564], [4.619, 1.894, 20.318], [4.466, 1.408, 13.335], [8.81, 8.73, 13.809], [6.779, 9.571, 12.242], [2.828, 0.923, 13.822], [8.996, 10.75, 17.665], [2.23, 6.063, 14.491], [9.972, 9.294, 17.971], [5.16, 7.158, 16.96], [10.195, 3.148, 15.452], [5.93, 0.827, 15.837], [0.899, 2.18, 13.723], [3.031, 7.615, 18.479], [5.956, 4.606, 18.95], [7.874, 10.754, 16.403], [1.656, 6.564, 16.114], [3.842, 4.323, 14.955], [10.547, 6.317, 16.763]]}, "run_times": ["melt and quench of 2 cells with the learned potential PET-MAD, 64 runs (166 atoms): 2,081 to 5,269 s each on 4 vCPUs (AMD EPYC, Intel Xeon).", "r²SCAN relaxation, 128 runs (166 atoms): 111 to 739 s each on 16 vCPUs (AMD EPYC, Intel Xeon).", "HSE06 single point, 4 runs (166 atoms): 415 to 2,049 s each on 16 vCPUs (AMD EPYC, Intel Xeon)."]}